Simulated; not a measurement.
{"material": "amorphous Hf₀.₈Nb₀.₂O₁.₈N₀.₂ on 4H-SiC", "family": "amorphous insulators on GaN and silicon carbide", "design": {"channel": "4H-SiC", "host": "Hf", "guest": "Nb", "share": 0.2, "nitrogen": 0.1}, "what": "one cell of amorphous Hf₀.₈Nb₀.₂O₁.₈N₀.₂", "formula": "Hf28Nb7N7O63", "method": "Quenched from the melt with the learned potential PET-MAD, which also gave the vibrations, and relaxed with its cell in r²SCAN (our DFT code). The gap with vibrations is from one snapshot, so its difference from the gap at rest is noisy. A gap is at Γ. It passes over one filled level for every 20 anions, and up to as many empty ones that are spread over fewer than ten atoms. The optical permittivity is from r²SCAN in VASP.", "check_against_measurements": {"summary": "Barriers for holes were compared with 18 photoemission values from three groups, mostly of simple oxides on GaN. A change of insulator within one group's values was 0.63 eV off, against 1.03 eV for predicting no change, but among the metal oxides alone it was hardly better than predicting no change. Barriers for electrons failed the same check (1.6 eV off, no better than no change), and oxynitrides, the interface's own dipole and the other properties are unchecked.", "properties": {"barrier for holes": {"bar": "missed, with an error in a change of 0.63 eV, where 0.5 was allowed and predicting no change gives 1.03", "least_change_taken_as_resolved": "0.65 eV"}}, "failed": {"barrier for electrons": "an error in a change of 1.63 eV, against a bar of 0.50 and 1.60 for predicting no change"}}, "known_limit": "Against 12 measured cases on GaN and SiC, ten of this method's conduction edges were within about 0.8 eV, as often high as low. MgO's was about 3 eV too low, and that of an oxide of Al and Ti 1.5 eV too high. So a change in the barrier for electrons between insulators was no better than predicting none.", "caveats": ["By our own rule, a cell is partly crystallised if its cations' strongest Bragg peak is over half a perfect crystal's. Glassy ones have 0.15 to 0.4 of it, and some lie between.", "The hybrid's gaps of these glasses can miss those of real films by about 2 eV either way. Silica's is 9.9 eV against a measured 8.9 (Afanas'ev and Stesmans, 2000), and MgO's barriers on GaN are 2.3 eV for holes and 0.1 for electrons, against a measured 1.2 and 2.8 (Supardan and colleagues, 2019)."], "quench_ps": 13.8, "partly_crystallised": false, "density_g_cm3": 7.524, "optical_permittivity_zz": 4.195, "gap_ev": {"r2scan": 3.611, "hse06": 4.52, "dielectric_dependent_pbe0": 5.179, "dielectric_dependent_pbe0_with_vibrations": 5.038}, "cations": {"Hf": {"anions_around": 6.179, "median_bond_angstrom": 2.107}, "Nb": {"anions_around": 5.571, "median_bond_angstrom": 1.998}}, "largest_force_left_ev_angstrom": 0.04, "structure_from_learned_potential": {"lattice_angstrom": [[11.422, 0.0, 0.0], [0.0, 11.422, 0.0], [0.0, 0.0, 11.422]], "sites_fractional": [["O", 0.4462, 0.4701, 0.9005], ["O", 0.6517, 0.7022, 0.7664], ["O", 0.8068, 0.1603, 0.4438], ["O", 0.4759, 0.4289, 0.1392], ["O", 0.5589, 0.7917, 0.5646], ["O", 0.8451, 0.9611, 0.3511], ["O", 0.7587, 0.2979, 0.6524], ["Nb", 0.7012, 0.0261, 0.4307], ["Hf", 0.9643, 0.8325, 0.3264], ["O", 0.6929, 0.0674, 0.0193], ["Hf", 0.8419, 0.6739, 0.123], ["O", 0.4457, 0.916, 0.7101], ["N", 0.0041, 0.564, 0.074], ["Nb", 0.3483, 0.1264, 0.0805], ["Nb", 0.2973, 0.307, 0.5831], ["O", 0.6487, 0.0639, 0.7234], ["Hf", 0.8237, 0.1965, 0.0505], ["O", 0.6103, 0.966, 0.2995], ["O", 0.4544, 0.1662, 0.7648], ["O", 0.648, 0.6414, 0.1657], ["Hf", 0.0608, 0.9351, 0.0899], ["Hf", 0.3172, 0.0548, 0.7576], ["Hf", 0.0951, 0.3994, 0.4066], ["O", 0.9542, 0.473, 0.3182], ["N", 0.6736, 0.4929, 0.9268], ["N", 0.0629, 0.802, 0.9608], ["Hf", 0.7872, 0.8981, 0.954], ["O", 0.2334, 0.0004, 0.0771], ["O", 0.2317, 0.5138, 0.0131], ["N", 0.2496, 0.7741, 0.1425], ["Hf", 0.4041, 0.7643, 0.6233], ["O", 0.1123, 0.5517, 0.5231], ["O", 0.8099, 0.4977, 0.1626], ["O", 0.0059, 0.2442, 0.3974], ["Nb", 0.9674, 0.4252, 0.1471], ["O", 0.5025, 0.1898, 0.0257], ["Hf", 0.2892, 0.5396, 0.8411], ["N", 0.9955, 0.7781, 0.1601], ["O", 0.9774, 0.3108, 0.744], ["Hf", 0.6406, 0.4707, 0.2065], ["O", 0.4602, 0.3294, 0.5987], ["O", 0.8646, 0.1757, 0.8767], ["O", 0.2872, 0.147, 0.6014], ["Nb", 0.1279, 0.6842, 0.0523], ["Hf", 0.1316, 0.7912, 0.7993], ["Hf", 0.3444, 0.8602, 0.9948], ["Hf", 0.5686, 0.0848, 0.8844], ["O", 0.6236, 0.91, 0.8837], ["O", 0.184, 0.1451, 0.8249], ["O", 0.3979, 0.032, 0.9287], ["Nb", 0.2997, 0.7112, 0.2952], ["O", 0.8977, 0.5129, 0.773], ["Hf", 0.1346, 0.7251, 0.5266], ["Hf", 0.0557, 0.4641, 0.6769], ["O", 0.9559, 0.2306, 0.1617], ["O", 0.8101, 0.865, 0.7653], ["O", 0.1348, 0.6001, 0.7719], ["O", 0.4873, 0.9499, 0.1059], ["N", 0.9623, 0.0963, 0.6273], ["O", 0.7424, 0.8417, 0.118], ["O", 0.9263, 0.4357, 0.535], ["O", 0.1335, 0.7469, 0.352], ["Hf", 0.5915, 0.094, 0.1703], ["Hf", 0.0168, 0.1293, 0.7916], ["O", 0.4923, 0.7413, 0.0084], ["O", 0.2639, 0.707, 0.9187], ["O", 0.8023, 0.642, 0.5782], ["O", 0.2992, 0.5548, 0.2675], ["O", 0.3138, 0.71, 0.476], ["O", 0.0317, 0.9487, 0.7812], ["Hf", 0.8311, 0.6731, 0.7458], ["Nb", 0.575, 0.367, 0.9657], ["O", 0.4557, 0.7595, 0.2878], ["O", 0.4157, 0.6422, 0.7543], ["O", 0.2709, 0.2647, 0.0674], ["O", 0.7573, 0.1356, 0.2227], ["O", 0.2548, 0.9092, 0.8482], ["O", 0.1083, 0.3215, 0.5733], ["Hf", 0.9149, 0.252, 0.5615], ["O", 0.041, 0.9954, 0.2569], ["O", 0.6755, 0.3126, 0.1067], ["Hf", 0.9222, 0.1237, 0.3012], ["O", 0.9921, 0.7442, 0.6836], ["Hf", 0.5934, 0.2226, 0.6555], ["O", 0.888, 0.36, 0.9965], ["O", 0.131, 0.3926, 0.2203], ["O", 0.7509, 0.9327, 0.5583], ["O", 0.2264, 0.8175, 0.6444], ["O", 0.9184, 0.012, 0.0244], ["Hf", 0.5736, 0.806, 0.1684], ["Hf", 0.6326, 0.885, 0.6965], ["Hf", 0.8259, 0.5502, 0.4322], ["Hf", 0.8169, 0.3547, 0.8258], ["O", 0.8502, 0.6935, 0.3246], ["Hf", 0.9271, 0.9237, 0.6366], ["O", 0.682, 0.474, 0.3727], ["O", 0.5916, 0.1222, 0.5056], ["O", 0.0139, 0.8573, 0.4971], ["O", 0.4229, 0.1395, 0.2239], ["O", 0.8227, 0.7213, 0.9479], ["Hf", 0.2942, 0.4243, 0.1446], ["O", 0.2724, 0.3575, 0.4292], ["Hf", 0.5538, 0.6246, 0.8854], ["N", 0.6432, 0.2679, 0.8522], ["O", 0.2455, 0.4151, 0.7175]]}, "structure_after_r2scan": {"lattice_angstrom": [[11.323, 0.127, -0.073], [0.127, 11.304, -0.257], [-0.073, -0.257, 11.653]], "sites_fractional": [["O", 0.4492, 0.4739, 0.9043], ["O", 0.6523, 0.6977, 0.7629], ["O", 0.7967, 0.1661, 0.4426], ["O", 0.4784, 0.4308, 0.1355], ["O", 0.5596, 0.7795, 0.5644], ["O", 0.8444, 0.9652, 0.3533], ["O", 0.7536, 0.2993, 0.6593], ["Nb", 0.6984, 0.0253, 0.4341], ["Hf", 0.9671, 0.8346, 0.3246], ["O", 0.6943, 0.068, 0.018], ["Hf", 0.8426, 0.6739, 0.1196], ["O", 0.4446, 0.9082, 0.709], ["N", 0.0088, 0.5642, 0.0809], ["Nb", 0.3493, 0.1306, 0.0773], ["Nb", 0.2942, 0.2966, 0.5862], ["O", 0.6454, 0.0588, 0.7257], ["Hf", 0.8277, 0.1976, 0.0492], ["O", 0.6101, 0.9722, 0.298], ["O", 0.451, 0.1648, 0.7709], ["O", 0.6492, 0.6436, 0.1626], ["Hf", 0.0608, 0.9385, 0.0938], ["Hf", 0.3169, 0.0513, 0.7581], ["Hf", 0.0962, 0.3931, 0.4107], ["O", 0.9619, 0.4768, 0.3224], ["N", 0.6789, 0.4914, 0.9223], ["N", 0.0611, 0.805, 0.9602], ["Hf", 0.787, 0.8962, 0.9553], ["O", 0.2337, 0.0035, 0.0758], ["O", 0.2344, 0.5159, 0.0119], ["N", 0.2467, 0.7759, 0.1413], ["Hf", 0.4059, 0.7518, 0.6225], ["O", 0.1156, 0.5487, 0.5276], ["O", 0.815, 0.499, 0.1672], ["O", 0.0007, 0.2428, 0.401], ["Nb", 0.9741, 0.426, 0.1504], ["O", 0.5043, 0.1926, 0.0275], ["Hf", 0.2905, 0.5374, 0.8411], ["N", 0.9914, 0.7833, 0.1559], ["O", 0.9764, 0.311, 0.7421], ["Hf", 0.6439, 0.4748, 0.2058], ["O", 0.4559, 0.3276, 0.6108], ["O", 0.8664, 0.1751, 0.876], ["O", 0.2877, 0.1351, 0.602], ["Nb", 0.1289, 0.6848, 0.0484], ["Hf", 0.1282, 0.7905, 0.8002], ["Hf", 0.3424, 0.8625, 0.9923], ["Hf", 0.5684, 0.0833, 0.8854], ["O", 0.6239, 0.9067, 0.8811], ["O", 0.184, 0.1481, 0.8221], ["O", 0.3977, 0.0323, 0.9285], ["Nb", 0.3013, 0.7171, 0.2923], ["O", 0.8937, 0.5121, 0.7718], ["Hf", 0.137, 0.7222, 0.5218], ["Hf", 0.0533, 0.4638, 0.6785], ["O", 0.9544, 0.2334, 0.168], ["O", 0.8111, 0.8638, 0.7652], ["O", 0.1272, 0.5956, 0.7867], ["O", 0.4858, 0.9539, 0.1042], ["N", 0.9556, 0.0948, 0.6246], ["O", 0.7389, 0.8462, 0.1155], ["O", 0.9239, 0.4372, 0.5348], ["O", 0.1348, 0.7468, 0.3491], ["Hf", 0.5925, 0.0958, 0.1681], ["Hf", 0.0157, 0.1321, 0.7868], ["O", 0.4944, 0.7424, 0.0059], ["O", 0.2658, 0.7076, 0.9185], ["O", 0.8025, 0.6487, 0.5757], ["O", 0.3062, 0.5581, 0.2663], ["O", 0.3162, 0.7124, 0.4709], ["O", 0.0303, 0.95, 0.7768], ["Hf", 0.8325, 0.6733, 0.7411], ["Nb", 0.5781, 0.3699, 0.966], ["O", 0.4559, 0.7687, 0.2852], ["O", 0.4168, 0.634, 0.7531], ["O", 0.267, 0.2676, 0.0584], ["O", 0.7556, 0.1422, 0.2185], ["O", 0.2546, 0.9085, 0.8477], ["O", 0.107, 0.3177, 0.5744], ["Hf", 0.908, 0.2529, 0.5625], ["O", 0.0399, 0.9976, 0.2593], ["O", 0.6826, 0.3198, 0.1018], ["Hf", 0.9156, 0.1265, 0.3014], ["O", 0.9943, 0.7399, 0.6801], ["Hf", 0.5903, 0.2204, 0.6651], ["O", 0.897, 0.358, 0.9984], ["O", 0.1386, 0.3923, 0.2239], ["O", 0.7469, 0.9278, 0.5564], ["O", 0.2271, 0.8023, 0.6498], ["O", 0.9175, 0.0157, 0.0284], ["Hf", 0.5726, 0.8087, 0.1663], ["Hf", 0.6321, 0.879, 0.6936], ["Hf", 0.8294, 0.5568, 0.429], ["Hf", 0.8155, 0.3566, 0.8296], ["O", 0.8528, 0.698, 0.3231], ["Hf", 0.9222, 0.9212, 0.6344], ["O", 0.685, 0.4814, 0.369], ["O", 0.5874, 0.1183, 0.5148], ["O", 0.0113, 0.853, 0.4976], ["O", 0.4235, 0.1531, 0.2194], ["O", 0.8197, 0.7177, 0.9478], ["Hf", 0.2963, 0.4278, 0.1406], ["O", 0.2727, 0.3439, 0.4357], ["Hf", 0.5574, 0.6254, 0.8809], ["N", 0.6446, 0.263, 0.856], ["O", 0.2431, 0.4118, 0.7186]]}, "run_times": ["r²SCAN and HSE06 on the channel's crystal in our DFT code (8 atoms): 8 s on 16 vCPUs (Intel Xeon).", "melt, quench and vibrations of the glass with PET-MAD, 6 runs (105 atoms): 1,844 to 2,011 s each on 4 vCPUs (AMD EPYC).", "r²SCAN relaxation of the glass in our DFT code, 6 runs (105 atoms): 207 to 831 s each on 16 vCPUs (AMD EPYC, Intel Xeon).", "levels of the glass in our DFT code, once with HSE06 and twice with dielectric-dependent PBE0, 6 runs (105 atoms): 515 to 968 s each on 16 vCPUs (AMD EPYC, Intel Xeon).", "melt and quench of the insulator on the channel with PET-MAD, 10 runs (269 atoms): 664 to 19,338 s each on 16 vCPUs (AMD EPYC, Intel Xeon).", "r²SCAN relaxation of the stack in our DFT code, 10 runs (365 atoms): 257 to 823 s each on 16 vCPUs (AMD EPYC, Intel Xeon)."]}